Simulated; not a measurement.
{"formula": "KCrO3Cl", "space_group": "P2_1/c", "property": "band gap", "method": {"name": "HSE06, without phonons or spin–orbit coupling, but for the values that name the coupling", "program": "dft", "known_error": "We have no test on chromates, and in our tests on 35 oxides of other early transition metals with wide gaps, HSE06 lay 1.0 eV above the measured edge of absorption on average."}, "notes": ["The chromate ion also absorbs light below this gap, by an excitation within the ion, so the gap is no edge of absorption.", "Coordinates of k are in the reciprocal axes of the conventional cell."], "structure": {"cell": {"a": 8.099, "b": 7.273, "c": 7.732, "beta": 93.12}, "sites": [["K", "4e", 0.1737, 0.1433, 0.141], ["Cr", "4e", 0.2214, 0.623, 0.1368], ["Cl", "4e", 0.4485, 0.7193, 0.6533], ["O", "4e", 0.0709, 0.7336, 0.619], ["O", "4e", 0.2089, 0.5026, 0.3087], ["O", "4e", 0.2213, 0.0105, 0.4726]], "relaxed_in": "r²SCAN", "starting_structure": "a measured one from the Crystallography Open Database"}, "values": {"band_gap_eV": 4.35, "gap_type": "direct", "valence_top_at": "zone-boundary point k = (0.5, 0, 0)", "conduction_bottom_at": "zone-boundary point k = (0.5, 0, 0)", "least_direct_gap_eV": 4.35, "band_gap_with_spin_orbit_eV": 4.35}, "ground_state": {"method": "r²SCAN", "program": "dft", "energy_above_hull_meV_per_atom": 9, "band_gap_eV": 3.1, "magnetic_order": "none"}, "notes_on_the_results": {"notes": ["Spin–orbit coupling doesn't change the gap in r²SCAN on this structure, and so is taken not to change HSE06's."]}, "run_times": {"this_property": ["HSE06 single point with band energies (24 atoms, 12 k-points, bands at 6 k-points): 25 s on 16 vCPUs (AMD EPYC).", "r²SCAN+SOC single point with band energies (24 atoms, 24 k-points, with a search for the band edges over many further k-points): 24 s on 16 vCPUs (AMD EPYC).", "Together these used 13 vCPU-minutes.", "Of these, the runs added for a study of the band edges with spin–orbit coupling (methods run: r²SCAN+SOC) used 6.4 vCPU-minutes.", "A calculation may also rest on runs that weren't added for it."]}}